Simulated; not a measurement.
{"formula": "Y8InSe4", "space_group": "I4/m", "property": "Bader charges", "method": {"name": "r²SCAN+rVV10, with Bader's analysis of the density", "program": "our DFT code", "known_error": "In our tests on over 100 crystals, our DFT code's and VASP's mean charges of an element differed by 0.01 e in the median, and by about 0.3 e at most, in perchlorates, where our DFT code's match a calculation with all the electrons."}, "notes": ["Sites are numbered by element in the order of the structure's list, and are given only where an element's atoms differ by 0.05 e or more.", "A Bader charge is not an oxidation state: in a salt it's usually smaller, and in an alloy it also counts how the atoms share the space.", "Our own script averages the atoms' charges, and gives any maximum of the density on a bond between two like atoms of a non-metal or metalloid to those atoms.", "Electrons between the atoms, as in an electride, count as an atom's unless the density has a maximum there."], "structure": {"cell": {"a": 13.343, "c": 3.971}, "sites": [["Y", "8h", 0.0472, 0.3432, 0], ["Y", "8h", 0.3428, 0.3807, 0], ["In", "2a", 0, 0, 0], ["Se", "8h", 0.1592, 0.6957, 0]], "relaxed_in": "r²SCAN+rVV10", "starting_structure": "a calculated one from the Alexandria database"}, "values": {"mean_charges_e": {"Y": 1.12, "In": -2.19, "Se": -1.69}, "charges_of_unlike_sites_e": {"Y1": 1.07, "Y2": 1.16}, "mean_basin_volumes_Å3": {"Y": 23.3, "In": 46.7, "Se": 30.0}}, "ground_state": {"method": "r²SCAN+rVV10", "program": "our DFT code", "energy_above_hull_meV_per_atom": 97, "magnetic_order": "none"}, "run_times": {"this_property": ["Our DFT code, r²SCAN+rVV10 single point with Bader charges (13 atoms, 324 k-points): 33 s on 16 vCPUs (Intel Xeon)."]}}